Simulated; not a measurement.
{"property": "capture of carriers at a defect's level", "host": "Hf₀.₅Zr₀.₅O₂ in hafnia's polar orthorhombic form, with Hf and Zr in alternate (001) planes", "formula": "HfZrO4", "space_group": "Pc", "defect": "Co on a site of Hf", "symbol": "Co_Hf", "level": "(0/-1)", "series": ["Capture at the levels of Co_Hf in Hf₀.₅Zr₀.₅O₂ in hafnia's polar orthorhombic form, with Hf and Zr in alternate (001) planes", "Capture at the (0/-1) level of Co_Hf in Hf₀.₅Zr₀.₅O₂ in hafnia's polar orthorhombic form, with Hf and Zr in alternate (001) planes, alone and with a neighbouring defect", "Capture at the (0/-1) level of defects on a site of Hf in Hf₀.₅Zr₀.₅O₂ in hafnia's polar orthorhombic form, with Hf and Zr in alternate (001) planes", "Capture at the (0/-1) level of Co on a cation's site, in several hosts"], "method": "Every value is calculated by DFT, and not measured, in our plane-wave PAW DFT code. Each is under its method's name: the screened hybrid HSE06; DD-r²SCAN, which is r²SCAN with a share of 1/ε∞ = 0.205 of unscreened exact exchange; the middle-range hybrid HISS; or plain r²SCAN, whose gap is too narrow. The cell has 144 sites, on r²SCAN's lattice, with one mean-value k-point and smooth cutoffs centred on 510 eV (HSE06 and HISS) and 540 eV (DD-r²SCAN and r²SCAN). Each charge's start came from a search of many sites, shapes and spins in r²SCAN and HSE06. HSE06 relaxed those starts. To find two states that a downhill path joins, one charge's structure is then given the other charge and relaxed. Each method relaxed both states at those spins, and followed each along the line through the minima, with closed shells kept unpolarised. Lower electronic states were searched for at both minima's structures, and not at the other points. The points take a looser SCF tolerance than the default, which moved a test's energy by under 0.2 meV. Where the carrier leaves its orbital on the defect, the difference of the two curves is extended as a straight line. Levels have Kumagai and Oba's correction (Phys. Rev. B 89, 195205), and count from that method's own band edges. The ions beyond the cell are added, as a second vibration that a point charge displaces, to the relaxation energies, Huang–Rhys factors, light, barriers and cross-sections. Cross-sections follow Alkauskas, Yan and Van de Walle (Phys. Rev. B 90, 075202), on each method's anharmonic curves. All take HSE06's electron–phonon coupling with the bands within 26 meV of the edge, uncorrected for the cell's charge, and a point charge's Sommerfeld factor at HSE06's harmonic mean mass. That analysis is by our own code. There is no spin–orbit coupling, dispersion term, vibrational entropy or narrowing of the gap by vibrations.", "lab_check": {"result": "This kind missed most of the marks that were set before it was compared with measurements. Only its levels passed. The figures are HSE06's, mostly for Si, Ge and GaN, and no gate oxide or silicon nitride was checked.", "levels": "Passed in HSE06 and DD-r²SCAN, and missed in the other two. 55 of 57 were found, and missed by 0.13 eV on average (10% of the gap), and by up to 0.67. DD-r²SCAN's missed by 0.13, HISS's by 0.18 and r²SCAN's by 0.28. Differences within a host missed by 0.14 eV, which is 90% of their mean size, though those over 0.2 eV had the right sign in 93% of pairs. The only three in oxides (Ga₂O₃ and ZnO) were all about 0.4 eV too shallow (34 to 71% of their depth). HSE06's gaps of GaN and AlN are 8% too narrow, and the other hybrids' 5 to 16% too wide. Oxides' gaps may be further off.", "relaxation_energies": "Missed. 20 were too large by 0.17 eV on average (53% of the measured mean), as an offset and not a factor, and the other hybrids' were larger still. In GaN about 0.07 eV of that comes from how the measured ones are defined. Changes within a host were good to 28%, and those over 0.1 eV had the right sign in 96% of pairs. Ten phonon energies were 37% too low, largely as they leave out the ions beyond the cell.", "light": "Missed. All 16 energies were too low, by 0.45 eV on average (17%; DD-r²SCAN's missed by 12% and HISS's by 11%) and by up to 1.3 in ZnO, though changes over 0.2 eV within a host all had the right sign. Ten widths in GaN were within 11% on average, but their order was unreliable.", "cross_sections": "Missed badly. 30 of 44 got a value. The 16 that release under three times their relaxation energy were off by a median factor of 10, and by up to 10⁵. The other 14 were off by a median factor of about 6,000, and by up to 10¹⁰ or more, nearly all too low, as were all 7 at attractive centres.", "barriers": "Missed. The cross-sections' own had a value for only 11, which missed by 0.02 eV on average, or as much as their size. Of the 16 classical barriers on the curves, 8 were under 0.1 eV, and the rest were 0.12 to 2.3 eV. So a high barrier or a small cross-section here doesn't show that the real capture is slow."}, "known_error": "A random sample, of 69 levels of 25 defects, was repeated in HSE06 in a cell about twice as large, at one k-point. In gaps over 2 eV the levels moved by 0.3% of the gap on average, the relaxation energies by 1.5% of their mean and the barriers by 5% of theirs. In narrower gaps those were 1.3%, 7% and 27%, the last mostly in a few cases. Cross-sections typically moved under twofold, but at worst by over 10⁵ (in Ge). By the later, fuller set of those repeats, about one in nine distances between the minima, and one in seven Huang–Rhys factors, moved by 10% or more. Searching 26 crossings in all coordinates changed their barriers by about 20% of their mean, and lowered 5 by over 0.1 eV. In a small cell, VASP's HSE06 repeated 172 sums of the two relaxation energies to 0.3% of their mean in the wider gaps, and to 0.5% in the narrower. In one more it ended in another electronic state, and was 55% higher. A barrier that rests on an extended curve is rough. Searching 47 defects again, with three times the random moves, found a state that was over 0.1 eV lower at 5 of their 154 stable charges (3%), all in oxides.", "definitions": "Q is the mass-weighted distance along the straight line from the higher charge's minimum (x = 0) to the lower's (x = 1). A charge's relaxation energy is its energy at the other's structure above its own minimum. Its phonon energy is from the cell's curvature along Q about that minimum, and its Huang–Rhys factor counts the phonons in its relaxation. A barrier on the curves is the least classical energy at which the two states meet, with the carrier at its band's edge. Tunnelling or a crossing off the line can make a real activation energy far lower, and a repulsive centre's field adds to it. Marcus's is (released − λ)²/4λ, for the mean relaxation energy λ, where the two are within twofold. A capture is inverted if it releases more than the final charge's relaxation energy. Light's energies are vertical ones, between the level and that band's edge. They're given where they lie in the gap and both charges keep the carrier on the defect, and don't show that it glows. A width is at half height, for a Gaussian. It takes one vibration along the line for all those in the cell, and so is narrower than they would give wherever soft and stiff ones both take part. A cross-section is for direct capture by many phonons alone, into one final structure, and is the coefficient over √(3kT/m), with the density-of-states mass. It leaves out capture through excited or hydrogen-like states, other vibrations, Auger capture and light, so a real one can be far larger. The carrier is taken to be in its band, though many oxides trap holes by themselves. A host's atom between the sites, with an empty site beside it, has sometimes just swung aside by about 1 Å, with its bonds whole. A small v is a vacancy.", "notes_with_values_in_HSE06_unless_they_name_another_method": ["In this host HSE06 traps a hole with no defect, about 0.35 eV from its band's edge. So a defect binds one only by as much as its level is deeper than that.", "Some of these results are doubtful; see the notes after them."], "band_gap_eV": {"HSE06": 5.62, "DD-r²SCAN": 6.33, "HISS": 6.49, "r²SCAN": 4.47}, "level_above_valence_band_eV": {"HSE06": 0.97, "DD-r²SCAN": 1.41, "HISS": 1.54, "r²SCAN": 0.58}, "distance_between_the_minima_u½Å": {"HSE06": 2.93, "DD-r²SCAN": 2.99, "HISS": 3.19, "r²SCAN": 1.53}, "longest_move_of_an_atom_Å": {"HSE06": 0.23, "DD-r²SCAN": 0.23, "HISS": 0.25, "r²SCAN": 0.11}, "part_of_each_relaxation_energy_from_ions_beyond_the_cell_eV": 0.29, "states": [{"charge": 0, "net_spin_μB": 5, "structure_in_HSE06": "One Co lies on a 7-fold site of Hf, with 6 O at 1.95 to 2.09 Å.", "relaxation_energy_eV": {"HSE06": 1.01, "DD-r²SCAN": 1.11, "HISS": 1.33, "r²SCAN": 0.63}, "phonon_energy_meV": {"HSE06": 28, "DD-r²SCAN": 29, "HISS": 30, "r²SCAN": 36}, "Huang_Rhys_factor": {"HSE06": 29.0, "DD-r²SCAN": 32.0, "HISS": 38.0, "r²SCAN": 13.0}}, {"charge": -1, "net_spin_μB": 4, "structure_in_HSE06": "One Co lies on a 7-fold site of Hf, with 6 O at 1.86 to 2.22 Å.", "relaxation_energy_eV": {"HSE06": 1.2, "DD-r²SCAN": 1.26, "HISS": 1.39, "r²SCAN": 0.7}, "phonon_energy_meV": {"HSE06": 31, "DD-r²SCAN": 32, "HISS": 32, "r²SCAN": 38}, "Huang_Rhys_factor": {"HSE06": 33.0, "DD-r²SCAN": 34.0, "HISS": 38.0, "r²SCAN": 14.0}}], "electron_capture": {"reaction": "Co_Hf(0) + e⁻ → Co_Hf(-1)", "centre": "neutral", "energy_released_eV": {"HSE06": 4.65, "DD-r²SCAN": 4.92, "HISS": 4.96, "r²SCAN": 3.88}, "barrier_rests_on_an_extended_curve_in": "HSE06, DD-r²SCAN, HISS and r²SCAN", "barrier_on_the_curves_eV": {"HSE06": "over 2.5", "DD-r²SCAN": "over 2.5", "r²SCAN": "over 2.5"}, "Marcus's_barrier_eV": {"HSE06": "over 2.5", "DD-r²SCAN": "over 2.5", "HISS": 2.38, "r²SCAN": "over 2.5"}, "emitted_light_eV": {"HSE06": 3.45, "DD-r²SCAN": 3.66, "HISS": 3.57, "r²SCAN": 3.18}, "its_width_at_0_K_eV": {"HSE06": 0.52, "DD-r²SCAN": 0.53, "r²SCAN": 0.47}, "absorbed_light_that_frees_the_carrier_eV": {"DD-r²SCAN": 6.03, "HISS": 6.29}, "no_cross_section": "No usable electron–phonon coupling was obtained."}, "hole_capture": {"reaction": "Co_Hf(-1) + h⁺ → Co_Hf(0)", "centre": "attractive", "energy_released_eV": {"HSE06": 0.97, "DD-r²SCAN": 1.41, "HISS": 1.54, "r²SCAN": 0.58}, "barrier_rests_on_an_extended_curve_in": "DD-r²SCAN and HISS", "barrier_on_the_curves_eV": {"HSE06": 0.0, "DD-r²SCAN": 0.03, "HISS": 0.01, "r²SCAN": 0.0}, "Marcus's_barrier_eV": {"HSE06": 0.0, "DD-r²SCAN": 0.01, "HISS": 0.01, "r²SCAN": 0.0}, "emitted_light_eV": {"DD-r²SCAN": 0.3, "HISS": 0.21}, "absorbed_light_that_frees_the_carrier_eV": {"HSE06": 2.17, "DD-r²SCAN": 2.67, "HISS": 2.93, "r²SCAN": 1.28}, "no_cross_section": "No usable electron–phonon coupling was obtained."}, "agreement_between_methods": {"the_level_lies": {"in the gap's lower half": "HSE06, DD-r²SCAN, HISS and r²SCAN"}, "the_lower_barrier_on_the_curves_is": {"the hole's": "HSE06, DD-r²SCAN, HISS and r²SCAN"}, "the_electron's_capture_is": {"inverted": "HSE06, DD-r²SCAN, HISS and r²SCAN"}, "the_hole's_capture_is": {"not inverted": "HSE06 and r²SCAN", "inverted": "DD-r²SCAN and HISS"}, "range_of_λ_among_the_hybrids_as_percent_of_its_mean": 21}, "atoms_in_HSE06": {"bonds_and_near_distances_that_change_most_Å_from_0_to_-1": ["O3–Co1 2.046 → 2.220", "O2–Hf1 2.352 → 2.194", "Zr1–O2 2.371 → 2.227", "O2–Co1 1.998 → 1.858", "O4–Co1 2.046 → 2.174", "O5–Co1 2.084 → 2.211"], "columns": "atom | place at x = 0, in Å from the defect's middle | move to x = 1, in Å | moments at x = 0 and 1, in μB | Bader charges likewise", "nearest_atoms": ["Co1 | 0.00 0.00 0.00 | -0.04 0.21 -0.07 | 3.21 3.18 | 1.82 1.80", "O1 | 0.35 1.01 1.63 | 0.01 0.04 0.07 | 0.18 0.11 | -1.29 -1.31", "O2 | -1.02 1.49 -0.86 | -0.01 0.10 0.01 | 0.88 0.25 | -0.81 -1.27", "O3 | 0.83 -1.27 -1.37 | 0.03 -0.03 -0.05 | 0.13 0.07 | -1.34 -1.36", "O4 | -1.50 -0.95 1.02 | -0.05 0.02 -0.01 | 0.10 0.07 | -1.33 -1.34", "O5 | 1.12 -1.34 1.14 | -0.03 0.06 -0.04 | 0.10 0.07 | -1.33 -1.35", "O6 | 1.54 1.08 -0.91 | 0.05 -0.02 0.02 | 0.13 0.12 | -1.31 -1.32", "O7 | -1.89 -1.09 -1.56 | -0.03 -0.03 -0.02 | 0.03 0.00 | -1.33 -1.33", "Zr1 | -0.47 2.74 -2.79 | -0.01 -0.05 0.09 | 0.01 0.01 | 2.73 2.74", "Hf1 | -2.86 2.75 -0.12 | 0.06 -0.07 -0.03 | 0.01 0.01 | 2.77 2.77"]}, "curves_in_HSE06": {"columns": "x | Q in u½Å | the cell's energy in eV above its own minimum, of Co_Hf(0) | of Co_Hf(-1). Brackets mark a point that the curve leaves out, as one charge's electrons are changing their state there or before it, and a dash one that wasn't obtained.", "points": ["-1.72 | -5.05 | 2.601 | –", "-1.27 | -3.72 | 1.403 | (3.907)", "-0.84 | -2.46 | 0.605 | (2.713)", "-0.42 | -1.22 | 0.147 | 1.751", "0.00 | 0.00 | 0.000 | 0.914", "0.25 | 0.73 | 0.051 | 0.528", "0.50 | 1.46 | 0.199 | 0.240", "0.75 | 2.19 | 0.431 | 0.061", "1.00 | 2.93 | 0.724 | 0.000", "1.38 | 4.04 | 1.227 | 0.148", "1.76 | 5.15 | (1.495) | 0.612", "2.14 | 6.25 | – | 1.414", "2.52 | 7.37 | – | 2.617"]}, "host_crystal": {"primitive_cell_Å": ["0.0000 5.0511 0.0000", "-0.0077 0.0000 5.0781", "5.2654 0.0000 -0.0080"], "supercell_matrix": [[-2, 1, -1], [1, -2, -1], [-1, -2, 1]], "nearest_image_Å": 12.5, "means_over_directions_in_r²SCAN": {"optical_permittivity": 4.88, "static_permittivity": 23.6, "mean_longitudinal_optical_phonon_meV": 83}, "masses_of_one_band_and_valley_in_HSE06": {"electron": {"density_of_states": 1.8, "harmonic_mean": 1.8}, "hole": {"density_of_states": 2.5, "harmonic_mean": 1.7}}}, "notes_on_the_results": {"notes_with_values_in_HSE06_unless_they_name_another_method": ["The search for starts, in HSE06 or r²SCAN, met a state well under its own lowest Co_Hf(0), at this charge or another, in which the host had rearranged further or another defect had formed. That state wasn't taken as a start.", "In r²SCAN the search's lowest Co_Hf(0) had a net spin of 1 μB, but that method's values here are at HSE06's spin.", "In HSE06, DD-r²SCAN and HISS a second electron changes its orbital between the two states, so a real capture probably passes through an excited state.", "In HISS the carrier changes its orbital on the defect between the minima. The curves keep to one orbital, so barriers beyond that change are less sure."]}, "run_times": ["HSE06 relaxation and search for lower electronic states in our DFT code, 3 runs (144 atoms): 77 to 92 s each on one H100.", "HSE06 in our DFT code: both charges' relaxations, the points of both curves, and the searches for lower electronic states (144 atoms): 446 s on one H100.", "HSE06 relaxation of the perfect supercell, and band edges in the primitive cell, in our DFT code (144 atoms): 24 s on one H200.", "DD-r²SCAN in our DFT code: both charges' relaxations, the points of both curves, and the searches for lower electronic states (144 atoms): 506 s on one H100.", "DD-r²SCAN relaxation of the perfect supercell, and band edges in the primitive cell, in our DFT code (144 atoms): 24 s on one H200.", "HISS in our DFT code: both charges' relaxations, the points of both curves, and the searches for lower electronic states (144 atoms): 461 s on one H100.", "HISS relaxation of the perfect supercell, and band edges in the primitive cell, in our DFT code (144 atoms): 34 s on one H200.", "r²SCAN in our DFT code: both charges' relaxations, the points of both curves, and the searches for lower electronic states (144 atoms): 3,669 s on 32 vCPUs (AMD EPYC).", "r²SCAN relaxation of the perfect supercell, and band edges in the primitive cell, in our DFT code (144 atoms): 17 s on 32 vCPUs (AMD EPYC)."]}